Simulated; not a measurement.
{"capacitor": "A film of tetragonal (P4mm) BaTiO₃ (001), 17 cation planes thick, ending in BaO, at the polar bulk's lattice, between Ir-ended IrAl(001) electrodes", "model": "It's a periodic stack at 0 K, which starts as one domain with abrupt, coherent interfaces, though the search may move their outermost anions. One slab of the electrode joins the film's top to the next image's bottom, which shorts the capacitor. The cell's area is 15.7 Å², each plane has 1 of the film's cations, and the electrodes are strained onto it. All but three planes at each face of the film move sideways as one, so in its middle the octahedra can't tilt, nor the film polarise in its plane. Each electrode is centred on the fourfold axis of a simple perovskite's cell, and the stack is held to whatever symmetry it has.", "method": "Plane-wave PAW DFT in VASP 6.6.1 at 520 eV, with 6 irreducible k-points, Gaussian smearing of 0.15 eV and no spin. For each face the learned potential PET-MAD proposed structures, from the registries that keep a simple perovskite's fourfold axis, at one orientation of the electrode. Where it found several low ones, they were ranked by three DFT steps each, in a film of 9 cation planes whose middle was held as in the bulk. The whole stack's atoms and its third cell vector were then relaxed in r²SCAN+rVV10, with PET-MAD proposing the steps. Every other method is a single point on that structure. A barrier is the distance from the Fermi level to the film's band edge, extrapolated to its outermost cations along the straight line of the electrostatic potential at its middle's atoms, whose slope is the field. In a polar (001) fluorite that line is fitted with a tail from each face, which falls to 31% a plane, so its field is the one that the middle would have without the faces' distortions. r²SCAN+rVV10's edges are those of a crystal that repeats the film's middle, on a Γ-centred mesh and without spin–orbit coupling. Each other method's edges are those, moved by its difference from r²SCAN+rVV10 in the bulk. r²SCAN+rVV10, PBEsol, LDA and RPBE, whose gaps are too small, are each self-consistent in the whole stack, as is TASK, whose gap is wider. The values with HSE06's edges keep r²SCAN+rVV10's potential and Fermi level in the stack. The polarisation is the Berry phase of the crystal that repeats the middle, and the displacement field adds the electrons' response to the film's field, by PBEsol's optical permittivity. A layer's offset is null where it lacks a fifth or more of the bulk's anions. A contact is a pair within 1.2 times the sum of its covalent radii, and isn't a bond where anions lie between two metals.", "known_errors": "These ideal interfaces miss our marks against measured ones, which are rough, oxidised and full of defects. Our 52 barriers with HSE06's edges are a mean of 0.6 eV (28%) off, counting three that we couldn't calculate as wholly wrong, and their changes between electrodes 0.47 eV (94%), with 71% of signs right. In GaN the Fermi level always came out too near the valence band, by up to 1.2 eV. In our own tests, HSE06 in the whole stack differed from its edges alone by a mean of 0.15 eV, and by up to 0.7 (25%). An electrode twice as thick moved two stacks' barriers by up to 0.07 eV (3%), and Quantum ESPRESSO matched VASP's PBEsol barriers to a mean of 0.01 eV (under 1%). The barriers' changes on switching also miss our mark. Eight are a mean of 0.7 eV (130%) from measured ones, which is worse than guessing no change. SrRuO₃'s screening length on BaTiO₃ is 2.1 and 3.4 times two measured ones. An electrode twice as thick moved two stacks' changes by 0.05 eV (14 and 10%). Faces of nearly the same energy can have very different barriers, and the search can miss a lower one. Between HfO₂, Hf₀.₅Zr₀.₅O₂ and ZrO₂ on one electrode, beyond the usual shift between those films, 30% of the barriers differed by over 0.25 eV (14% of their mean), and the worst by 2.5 eV, which can reverse the change on switching. So such a difference may come from the face that was found, and not from the film or electrode.", "numerical_checks": "The relaxation took 8 DFT points, and left a largest force of 0.022 eV/Å. A single point with spin ended with moments of up to 0.42 µB, on Ir, and an energy 0.043 eV a cell lower. A finer k-mesh moves PBEsol's barriers by up to 0.069 eV (3.8% of its gap), and the voltage across the film from 0.858 to 0.817 V (by 5%). Spin moves r²SCAN+rVV10's barriers by up to 0.008 eV (0.4% of its gap), and the voltage across the film from 0.997 to 0.985 V (by 1%).", "doubts": ["The electrode is strained by up to 6.2%.", "Some of these results are doubtful; see the notes after them."], "the_film's_bulk": {"lattice": "stress-free", "atoms_in_its_cell": 5, "that_cell's_r²SCAN+rVV10_edges_A": [3.965, 3.965, 4.061], "angles_deg": [90.0, 90.0, 90.0], "gaps_eV": {"r²SCAN+rVV10": 2.23, "PBEsol": 1.83, "LDA": 1.78, "RPBE": 1.91, "TASK": 2.62, "HSE06": 3.33}, "the_polar_phase's_r²SCAN+rVV10_polarisation_across_the_film_uC_per_cm2": 34.4, "its_PBEsol_optical_permittivity": 5.65}, "the_electrodes": {"crystal": "CsCl-type IrAl", "face": "Ir-ended IrAl(001)", "r²SCAN+rVV10_bulk_a_b_c_A": [2.99, 2.99, 2.99], "principal_strains_to_fit_the_film_percent": [-6.2, -6.2], "atomic_planes": 7, "atoms_in_its_first_plane": {"Ir": 2}}, "on_switching": {"about": "The downward state is the upward one inverted. Each electrode keeps one registry in both polarities, but its bonding can change. The effective screening length is ε₀ times the barrier's change over the displacement field's, and is negative where that bonding outweighs the imperfect screening."}, "polarised_upwards": {"outcome": "It stays polar, with 121% of the bulk's polarisation across its middle.", "between_the_outermost_cation_planes_A": 32.72, "barriers_at_the_bottom_and_top_eV": {"HSE06's edges on r²SCAN+rVV10's line-up": {"for_electrons": [1.06], "for_holes": [3.29, 2.29]}, "r²SCAN+rVV10": {"for_electrons": [-0.33, 0.67], "for_holes": [2.57, 1.57]}, "PBEsol": {"for_electrons": [-0.32, 0.54], "for_holes": [2.16, 1.31]}, "LDA": {"for_electrons": [-0.31, 0.45], "for_holes": [2.1, 1.34]}, "RPBE": {"for_electrons": [-0.31, 0.57], "for_holes": [2.24, 1.35]}, "TASK": {"for_electrons": [-0.32, 0.75], "for_holes": [2.96, 1.89]}, "PBEsol_on_a_finer_k-mesh": {"for_electrons": [-0.25, 0.57], "for_holes": [2.09, 1.28]}, "r²SCAN+rVV10_with_spin": {"for_electrons": [-0.32, 0.67], "for_holes": [2.56, 1.58]}}, "r²SCAN+rVV10_in_the_middle": {"upward_polarisation_of_its_structure_at_no_field_uC_per_cm2": 41.6, "upward_displacement_field_uC_per_cm2": 43.1, "strain_across_the_film_percent": 0.8}, "r²SCAN+rVV10_cation_planes_from_the_bottom": {"height_A": [0.0, 2.06, 4.04, 6.16, 8.14, 10.25, 12.23, 14.35, 16.33, 18.44, 20.42, 22.53, 24.51, 26.62, 28.61, 30.74, 32.72], "cations'_offset_above_their_layer's_anions_A": [0.52, 0.17, 0.18, 0.18, 0.17, 0.17, 0.17, 0.17, 0.17, 0.17, 0.17, 0.17, 0.17, 0.17, 0.18, 0.16, 0.2], "that_offset_in_the_bulk_A": [0.13, 0.14, 0.13, 0.14, 0.13, 0.14, 0.13, 0.14, 0.13, 0.14, 0.13, 0.14, 0.13, 0.14, 0.13, 0.14, 0.13], "states_at_the_Fermi_level_per_eV_and_cation": [0.085, 0.2, 0.0024, 0.086, 0.00062, 0.011, 7.6e-05, 0.0006, 3.8e-06, 1.9e-05, 2.1e-07, 5.1e-05, 3.5e-06, 0.00078, 0.0002, 0.014, 0.019], "cations'_mean_Bader_charge_e": [1.48, 2.24, 1.57, 2.27, 1.57, 2.28, 1.57, 2.28, 1.57, 2.28, 1.56, 2.28, 1.57, 2.28, 1.57, 2.26, 1.53]}, "r²SCAN+rVV10_interfaces": {"bottom": {"outermost_cations_to_the_electrode's_first_plane_A": 2.69, "that_plane's_buckling_A": 0.23, "outermost_non-metals'_heights_beyond_those_cations_A": {"O": [0.52]}, "contacts_from_the_film_to_the_electrode": [{"pair": "O–Ir", "per_nm2": 6.4, "shortest_and_mean_A": [2.06, 2.06]}, {"pair": "Ba–Ir", "per_nm2": 31.8, "shortest_and_mean_A": [2.8, 3.61]}], "Bader_charge_of_the_electrode's_nearer_half_e_per_nm2": 0.8, "outermost_non-metals'_mean_Bader_charges_e": {"O": -1.18}, "search": "PET-MAD relaxed 4 structures, and DFT tried 2. In J/m² over the chosen one, as the mean of both polarities, they had 0.00, 0.51 in r²SCAN+rVV10, roughly, and 0.00, 0.31 on PET-MAD."}, "top": {"outermost_cations_to_the_electrode's_first_plane_A": 3.17, "that_plane's_buckling_A": 0.01, "outermost_non-metals'_heights_beyond_those_cations_A": {"O": [-0.2]}, "contacts_from_the_film_to_the_electrode": [{"pair": "Ba–Ir", "per_nm2": 31.8, "shortest_and_mean_A": [3.17, 4.01]}], "Bader_charge_of_the_electrode's_nearer_half_e_per_nm2": -2.12, "outermost_non-metals'_mean_Bader_charges_e": {"O": -1.22}, "search": "PET-MAD relaxed 4 structures, and DFT tried 2. In J/m² over the chosen one, as the mean of both polarities, they had 0.00, 0.51 in r²SCAN+rVV10, roughly, and 0.00, 0.31 on PET-MAD."}}, "r²SCAN+rVV10_structure": {"formula": "Ba9O25Ti8Ir8Al6", "cell_A": [[3.965, 0.0, 0.0], [0.0, 3.965, 0.0], [0.0, 0.0, 48.26]], "atoms_x_y_z_A": "Ir 3.97 3.97 -5.89; Ir 1.98 1.98 -5.84; Al 1.98 3.97 -4.23; Al 3.97 1.98 -4.23; Ir 3.97 3.97 -2.80; Ir 1.98 1.98 -2.58; O 1.98 1.98 -0.52; Ba 3.97 3.97 0.00; O 1.98 3.97 1.89; O 3.97 1.98 1.89; Ti 1.98 1.98 2.06; O 1.98 1.98 3.86; Ba 3.97 3.97 4.04; O 1.98 3.97 5.98; O 3.97 1.98 5.98; Ti 1.98 1.98 6.16; O 1.98 1.98 7.97; Ba 3.97 3.97 8.14; O 1.98 3.97 10.08; O 3.97 1.98 10.08; Ti 1.98 1.98 10.25; O 1.98 1.98 12.07; Ba 3.97 3.97 12.23; O 1.98 3.97 14.18; O 3.97 1.98 14.18; Ti 1.98 1.98 14.35; O 1.98 1.98 16.16; Ba 3.97 3.97 16.33; O 1.98 3.97 18.27; O 3.97 1.98 18.27; Ti 1.98 1.98 18.44; O 1.98 1.98 20.25; Ba 3.97 3.97 20.42; O 1.98 3.97 22.36; O 3.97 1.98 22.36; Ti 1.98 1.98 22.53; O 1.98 1.98 24.34; Ba 3.97 3.97 24.51; O 1.98 3.97 26.45; O 3.97 1.98 26.45; Ti 1.98 1.98 26.62; O 1.98 1.98 28.43; Ba 3.97 3.97 28.61; O 1.98 3.97 30.57; O 3.97 1.98 30.57; Ti 1.98 1.98 30.74; O 1.98 1.98 32.52; Ba 3.97 3.97 32.72; Ir 1.98 1.98 35.88; Ir 3.97 3.97 35.89; Al 1.98 3.97 37.45; Al 3.97 1.98 37.45; Ir 3.97 3.97 39.15; Ir 1.98 1.98 39.18; Al 1.98 3.97 40.76; Al 3.97 1.98 40.76"}}, "notes_on_the_results": {"doubts": ["In this stack, in r²SCAN+rVV10 a band edge at a face is past the Fermi level, so carriers have spilled into the film. "]}, "run_times": ["r²SCAN+rVV10 relaxation of the film's bulk crystal in VASP (5 atoms): 494 s on 32 vCPUs (AMD EPYC).", "r²SCAN+rVV10, PBEsol, LDA, RPBE, TASK band edges of the film's bulk crystal in VASP (5 atoms): 51 s on 32 vCPUs (AMD EPYC).", "HSE06 band edges of the film's bulk crystal in VASP (5 atoms): 881 s on 32 vCPUs (AMD EPYC).", "r²SCAN+rVV10 Berry phases and PBEsol optical permittivity of the film's bulk crystal in VASP (5 atoms): 1,003 s on 32 vCPUs (AMD EPYC).", "r²SCAN+rVV10 relaxation of an electrode's bulk crystal in VASP (2 atoms): 121 s on 16 vCPUs (AMD EPYC).", "search for an interface's structure with the learned potential PET-MAD, 2 runs (31 atoms): 26 to 28 s each on 8 vCPUs (AMD EPYC).", "first relaxation of a capacitor with the learned potential PET-MAD, 3 runs (36 to 56 atoms): 10 to 12 s each on 8 vCPUs (AMD EPYC, Intel Xeon).", "r²SCAN+rVV10 relaxation of a capacitor in VASP, with steps from PET-MAD, 3 runs (36 to 56 atoms): 437 to 1,475 s each on 32 vCPUs (AMD EPYC, Intel Xeon).", "r²SCAN+rVV10 single point of a capacitor in VASP, with Bader charges by critic2 (56 atoms): 375 s on 32 vCPUs (AMD EPYC).", "PBEsol, LDA, RPBE single points of a capacitor in VASP (56 atoms): 270 s on 32 vCPUs (AMD EPYC).", "PBEsol single point of a capacitor in VASP (56 atoms): 189 s on 32 vCPUs (AMD EPYC).", "r²SCAN+rVV10 single point of a capacitor with spin in VASP (56 atoms): 1,024 s on 32 vCPUs (AMD EPYC).", "TASK single point of a capacitor in VASP (56 atoms): 396 s on 32 vCPUs (AMD EPYC).", "r²SCAN+rVV10 band edges and Berry phase of a crystal that repeats the film's middle in VASP (5 atoms): 126 s on 32 vCPUs (AMD EPYC)."]}